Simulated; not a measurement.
{"formula": "Pb7O4(BO3)Br3", "space_group": "C2/c", "property": "relaxed structure and ground state", "method": {"name": "SCAN", "program": "VASP 6.6.1", "in_general": "The crystal is relaxed with density functional theory in VASP, a plane-wave PAW code, using SCAN, a meta-GGA functional, with spin. DFT starts from a learned potential's guess (PET-MAD or PET-OMat) where that lies near the starting structure, and from the starting structure too where the guess goes far. A few collinear magnetic orders are tried wherever a moment survives, and the relaxation keeps the starting symmetry unless such an order lowers it. All this is at 0 K, for perfectly ordered crystals, without zero-point energy, spin–orbit coupling, a Hubbard U or long-range dispersion forces. VASP gives the energies, forces and stresses, and our own optimiser moves the atoms and the cell, with the stress corrected for the finite cutoff.", "caveats": ["Spin–orbit coupling, which is left out, may narrow this gap. In our tests on 186 insulators with lead, pooled over methods from PBE and r²SCAN to hybrids and G₀W₀, it took 0.3 eV off the gap in the median, and up to 1.4."]}, "values": {"volume_Å3_per_atom": 21.5, "density_g_per_cm3": 7.78, "formation_energy_eV_per_atom": -1.366, "band_gap_eV": 2.07, "least_direct_gap_eV": 2.11, "magnetic_order": "none"}, "structure": {"cell": {"a": 16.336, "b": 8.936, "c": 21.4, "beta": 97.62}, "sites": [["Pb", "8f", 0.0322, 0.1535, 0.9476], ["Pb", "8f", 0.0378, 0.2402, 0.1148], ["Pb", "8f", 0.112, 0.4609, 0.5149], ["Pb", "8f", 0.1146, 0.3666, 0.6828], ["Pb", "8f", 0.1418, 0.2317, 0.2832], ["Pb", "8f", 0.1893, 0.0645, 0.5771], ["Pb", "8f", 0.2307, 0.1673, 0.8548], ["B", "8f", 0.218, 0.0032, 0.7144], ["O", "8f", 0.0149, 0.3473, 0.0193], ["O", "8f", 0.0645, 0.0455, 0.0504], ["O", "8f", 0.1019, 0.261, 0.5884], ["O", "8f", 0.1419, 0.4228, 0.1234], ["O", "8f", 0.1905, 0.1077, 0.1722], ["O", "8f", 0.2305, 0.0316, 0.2779], ["O", "8f", 0.2313, 0.1458, 0.6943], ["Br", "4c", 0.25, 0.25, 0], ["Br", "4e", 0, 0.9628, 0.25], ["Br", "8f", 0.0765, 0.4605, 0.847], ["Br", "8f", 0.1693, 0.1406, 0.4163]], "relaxed_in": "SCAN", "starting_structure": "a measured one from the Crystallography Open Database", "before_relaxation": {"space_group": "C2/c", "cell": {"a": 16.197, "b": 8.928, "c": 21.278, "beta": 97.88}, "sites": [["Pb", "8f", 0.0327, 0.1523, 0.9465], ["Pb", "8f", 0.0384, 0.2387, 0.1143], ["Pb", "8f", 0.1122, 0.4602, 0.5144], ["Pb", "8f", 0.1144, 0.3654, 0.6833], ["Pb", "8f", 0.1393, 0.2347, 0.2827], ["Pb", "8f", 0.1901, 0.0647, 0.5756], ["Pb", "8f", 0.2295, 0.1655, 0.8533], ["B", "8f", 0.2165, 0.0036, 0.716], ["O", "8f", 0.0158, 0.3455, 0.0181], ["O", "8f", 0.066, 0.0442, 0.0491], ["O", "8f", 0.1024, 0.2611, 0.5892], ["O", "8f", 0.1428, 0.4212, 0.1253], ["O", "8f", 0.1899, 0.1037, 0.1706], ["O", "8f", 0.2286, 0.0388, 0.279], ["O", "8f", 0.2336, 0.1463, 0.6986], ["Br", "4c", 0.25, 0.25, 0], ["Br", "4e", 0, 0.9516, 0.25], ["Br", "8f", 0.0765, 0.4611, 0.8505], ["Br", "8f", 0.1693, 0.1418, 0.417]]}}, "measured": ["Measured at an unlisted temperature: a = 16.197 Å, b = 8.928 Å, c = 21.278 Å and β = 97.88° (Dong et al., Inorganic Chemistry, 2013; COD 4336254). The relaxed volume is 1.6% larger. In the measured cell, the relaxed fractional coordinates put every atom within 0.10 Å of its measured place."], "notes_on_the_results": {"notes": ["Relaxed Pb₇O₄(BO₃)Br₃: space group C2/c, 72 atoms in the primitive cell, 21.50 Å³ per atom, 7.78 g/cm³", "Neighbours: Pb1 has 4 O at 2.36 to 2.42 Å, 3 Br (1 at 3.57, 1 at 3.62 and 1 at 3.69 Å) and 7 Pb at 3.65 to 3.92 Å [1 more Br at 4.32 Å]. Pb2 has 4 O (3 at 2.24 to 2.35 and 1 at 2.89 Å), 3 Br (1 at 3.42, 1 at 3.48 and 1 at 3.92 Å) and 9 Pb at 3.65 to 3.97 Å [1 more Br at 4.51 Å]. Pb3 has 4 O at 2.34 to 2.53 Å and 2 Br at 3.47 and 3.63 Å [2 more Br at 3.75 to 3.79 Å]. Pb4 has 4 O (2 at 2.22 to 2.35 and 2 at 2.71 to 2.73 Å, the nearest two 81° apart), 3 Br (1 at 3.21, 1 at 3.74 and 1 at 3.87 Å) and 6 Pb at 3.69 to 4.05 Å [1 more Br at 4.35 Å]. Pb5 has 3 O (1 at 2.31, 1 at 2.34 and 1 at 2.83 Å, the nearest two 80° apart) and 3 Br (1 at 2.94, 1 at 3.31 and 1 at 3.35 Å). Pb6 has 4 O at 2.27 to 2.61 Å and 3 Br (1 at 3.47, 1 at 3.48 and 1 at 3.50 Å) [1 more Br at 4.06 Å]. Pb7 has 3 O (1 at 2.22, 1 at 2.42 and 1 at 2.50 Å) and 3 Br (1 at 3.17, 1 at 3.26 and 1 at 3.62 Å) [1 more O at 3.44 Å]. B has 3 O (1 at 1.37 and 2 at 1.38 Å). O1, O2 and O3 have 4 Pb at 2.22 to 2.42 Å. O4 has 4 Pb (1 at 2.22, 2 at 2.35 and 1 at 2.53 Å). O5 has 1 B at 1.38 Å and 4 Pb at 2.50 to 2.89 Å. O6 has 1 B at 1.38 Å and 3 Pb (1 at 2.31, 1 at 2.42 and 1 at 2.71 Å). O7 has 1 B at 1.37 Å and 3 Pb (1 at 2.34, 1 at 2.61 and 1 at 2.73 Å). Br1 has 8 Pb (2 at 3.17, 4 at 3.47 and 2 at 3.69 Å). Br2 has 6 Pb (2 at 3.35, 2 at 3.87 and 2 at 3.92 Å, the nearest two 88° apart). Br3 has 7 Pb at 3.21 to 3.74 Å. Br4 has 6 Pb at 2.94 to 3.57 Å. The shortest Pb–B distance is 2.93 Å.", "Formation energy: −1.366 eV per atom, from fcc Pb (space group Fm-3m), α-rhombohedral B (space group R-3m), O₂ molecules and solid Br₂ (space group Cmce).", "Magnetism: no moments survive from a start with parallel spins.", "Band gap (SCAN): 2.07 eV, indirect, from a point near k = (0.17, 0.37, −0.03) to Γ. At their nearest, the two edges' k-points lie 0.27 Å⁻¹ apart. The least direct gap is 2.11 eV, at Γ. Spin–orbit coupling, which is left out, may narrow this gap. In our tests on 186 insulators with lead, pooled over methods from PBE and r²SCAN to hybrids and G₀W₀, it took 0.3 eV off the gap in the median, and up to 1.4. Here k is in the reciprocal axes of the conventional cell."]}, "run_times": {"this_calculation": ["The learned potential PET-MAD, first guess at the structure, which DFT may not use (72 atoms): 17 s on 4 vCPUs (AMD EPYC).", "VASP, SCAN single point (72 atoms, 4 k-points, spin-polarised, light settings): 43 min on 16 vCPUs (AMD EPYC).", "The learned potential PET-OMat, finite-difference Hessian to precondition DFT's relaxation, 2 runs (72 atoms): 22 to 27 s each on 4 vCPUs (AMD EPYC).", "VASP, SCAN relaxation, 2 runs (72 atoms): 99 min (4 k-points, 12 steps) and 2.3 h (16 k-points, 6 steps) on 32 vCPUs (AMD EPYC).", "VASP, SCAN single point with band energies (72 atoms, 9 k-points, bands at 61 k-points): 2.1 h on 32 vCPUs (AMD EPYC).", "Together these used 207 vCPU-hours."]}}